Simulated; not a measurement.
{"formula": "Ba2Pt3InGa4", "space_group": "P-4m2", "property": "relaxed structure and formation energy", "method": {"name": "r²SCAN", "program": "our DFT code", "known_error": "On alloys and other crystals with few anions or none in our tests, it missed measured formation enthalpies by 0.05 eV per atom and volumes by 1.5% on average. Its competing phases and elements may have used any of our builds. Put on one zero, their energies agreed within 0.13 meV per atom in nine of ten, but about one magnetic run in fifty ended in another state."}, "notes": ["A learned potential took the relaxation's first steps, and DFT finished it. No distortion of lower symmetry was looked for, except any that an order of spins or orbitals brings, so the crystal may be unstable against one.", "The values with spin–orbit coupling rest on a further run, with no atom moved. All the others leave it out. In our tests on six compounds, our DFT code and VASP differed by 0.01 eV per atom on average in the coupling's effect on the formation energy.", "The hull is built from a list of measured and predicted phases of these elements, in the same method. Most of those were relaxed by a learned potential and then loosely by DFT, which in a few left the potential's cell as it was.", "In our tests the cohesive energies of 22 transition metals missed by 0.4 eV per atom on average, and a compound carries its elements' errors in proportion.", "The states at the Fermi level are averaged over about 0.1 eV.", "A label such as Pt1 counts that element's sites, in the structure's order.", "The formation energy is relative to bcc Ba, fcc Pt, tetragonal In and α-Ga.", "Our list of phases has no other structure of this formula, so none was compared."], "structure": {"cell": {"a": 4.501, "c": 10.846}, "sites": [["Ba", "2g", 0, 0.5, 0.2571], ["Pt", "1a", 0, 0, 0], ["Pt", "2g", 0, 0.5, 0.6173], ["In", "1b", 0.5, 0.5, 0], ["Ga", "1c", 0.5, 0.5, 0.5], ["Ga", "1d", 0, 0, 0.5], ["Ga", "2g", 0, 0.5, 0.8592]], "relaxed_in": "r²SCAN", "before_relaxation": {"source": "a calculated one from the Alexandria database", "space_group": "P-4m2", "cell": {"a": 4.529, "c": 11.014}, "sites": [["Ba", "2g", 0, 0.5, 0.2568], ["Pt", "1a", 0, 0, 0], ["Pt", "2g", 0, 0.5, 0.6179], ["In", "1b", 0.5, 0.5, 0], ["Ga", "1c", 0.5, 0.5, 0.5], ["Ga", "1d", 0, 0, 0.5], ["Ga", "2g", 0, 0.5, 0.8584]]}}, "values": {"formation_energy_eV_per_atom": -0.763, "energy_above_hull_meV_per_atom": 62, "cohesive_energy_eV_per_atom": 4.25, "band_gap_eV": 0.0, "states_at_fermi_level_per_eV_per_atom": 0.58, "unenhanced_sommerfeld_coefficient_mJ_per_K2_per_mol_of_atoms": 1.36, "density_g_per_cm3": 9.48, "volume_Å3_per_atom": 21.97, "magnetic_order": "none", "formation_energy_with_spin_orbit_eV_per_atom": -0.744, "band_gap_with_spin_orbit_eV": 0.0, "states_at_fermi_level_with_spin_orbit_per_eV_per_atom": 0.54, "dimensions_of_bonding": 3, "is_polar": false, "nearest_neighbours_Å": {"Pt–Ga": 2.59, "In–Ga": 2.72, "Ba–Ga": 3.42}, "neighbours": {"Ba": "8 Ga (4 at 3.42 and 4 at 3.46 Å), 6 Pt (4 at 3.46 and 2 at 3.58 Å) and 2 In at 3.58 Å", "Pt1": "4 Ga at 2.72 Å, 4 In at 3.18 Å and 4 Ba at 3.58 Å [distorted cuboctahedron]", "Pt2": "5 Ga (4 at 2.59 and 1 at 2.62 Å) and 4 Ba at 3.46 Å", "In": "4 Ga at 2.72 Å, 4 Pt at 3.18 Å and 4 Ba at 3.58 Å [distorted cuboctahedron]", "Ga1 and Ga2": "4 Pt at 2.59 Å, 4 Ga at 3.18 Å and 4 Ba at 3.46 Å", "Ga3": "3 Pt (1 at 2.62 and 2 at 2.72 Å), 2 In at 2.72 Å and 4 Ba at 3.42 Å"}, "lowest_mixture_of_other_formulas": [{"formula": "BaPt2Ga2", "space_group": "P2_1/c", "share_of_atoms": 0.5, "formation_energy_eV_per_atom": -0.92, "structure_is_from": "the Materials Project"}, {"formula": "BaPt2Ga4", "space_group": "Pnma", "share_of_atoms": 0.35, "formation_energy_eV_per_atom": -0.76, "structure_is_by_analogy": true}, {"formula": "BaIn2", "space_group": "Imma", "share_of_atoms": 0.15, "formation_energy_eV_per_atom": -0.655, "structure_is_from": "the Materials Project"}], "energy_above_that_mixture_meV_per_atom": 62}, "notes_on_the_results": {"notes": ["No lower state came from starting with parallel spins."]}, "run_times": {"relaxation_and_ground_state": ["The learned potential PET-MAD, first guess at the structure, which DFT may not use (10 atoms): 14 s on 4 vCPUs (AMD EPYC).", "Our DFT code, r²SCAN single point, 5 runs (10 atoms): from 16 s (144 k-points, light settings) to 33 s (384 k-points) on 4 vCPUs, summing to 2.1 min.", "Our DFT code, r²SCAN relaxation, 2 runs (10 atoms): 13 s (196 k-points, 4 steps) and 19 s (384 k-points, 5 steps) on 16 vCPUs (AMD EPYC).", "Our DFT code, r²SCAN single point with band energies (10 atoms, 196 k-points, bands at 121 k-points): 22 s on 16 vCPUs (AMD EPYC).", "Our DFT code, r²SCAN single point with density of states (10 atoms, 147 k-points, 1,176-point k-mesh for the density of states): 16 s on 16 vCPUs (AMD EPYC).", "Our DFT code, r²SCAN+SOC single point with density of states (10 atoms, 147 k-points, 1,176-point k-mesh for the density of states): 49 s on 16 vCPUs (AMD EPYC).", "Together these used 41 vCPU-minutes."]}}